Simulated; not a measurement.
{"formula": "CdO", "space_group": "R3m", "property": "band gap under pressure", "method": {"name": "r²SCAN, from cells of slightly less and more volume with the shape and atoms relaxed, at 0 K", "program": "dft", "known_error": "In our tests of r²SCAN on nine mostly stiff crystals without moments, the gap's dE/d ln V was on average 1.0 eV from the measured one and its dE/dP 7 meV per GPa, though a soft crystal's error per GPa can be many times that."}, "notes": ["The remaining notes are on the crystal's structure and ground state.", "The gap of an oxide of Zn, Cd, In or tetravalent Sn in r²SCAN is often half the real one."], "caution": "Some of these results are doubtful; see the notes after them.", "values": {"gap_slope_with_pressure_meV_per_GPa": -0.9, "gap_slope_with_log_volume_eV": 0.1, "least_direct_gap_slope_with_log_volume_eV": 0.1, "hydrostatic_bulk_modulus_GPa": 106}, "measured": ["Measured on CdO (Fm-3m): bulk modulus 147 GPa (powder, high-pressure X-ray diffraction).", "Measured on CdO (Fm-3m): bulk modulus 150 GPa (powder, high-pressure X-ray diffraction).", "Measured on CdO (monteponite, Fm-3m): bulk modulus 148 GPa (298 K, isothermal, K' fixed at 4)."], "structure": {"cell": {"a": 3.618, "c": 25.872}, "sites": [["Cd", "3a", 0, 0, 0], ["Cd", "3a", 0, 0, 0.2219], ["Cd", "3a", 0, 0, 0.4441], ["O", "3a", 0, 0, 0.0852], ["O", "3a", 0, 0, 0.3075], ["O", "3a", 0, 0, 0.5293]], "relaxed_in": "r²SCAN", "starting_structure": "a calculated one from the Alexandria database"}, "ground_state": {"method": "r²SCAN", "program": "dft", "energy_above_hull_meV_per_atom": 84, "band_gap_eV": 0.12, "magnetic_order": "none"}, "notes_on_the_results": {"notes": ["With 1% less and more volume (steps of 0.01 in ln V), and the shape and atoms relaxed, the pressure changes by +1.09 and −1.04 GPa, which is a bulk modulus of 106 GPa. Each 1% of volume changes a by 0.26% and c by 0.49%.", "The r²SCAN gap changes by −1 meV when squeezed and by +1 meV when stretched, so dE/d ln V is 0.10 eV and dE/dP is −0.9 meV per GPa.", "The gap stays direct, so the least direct gap has nearly the same slope.", "A slope of under 1 eV in the volume is within the method's error, so even its sign is unsure.", "The remaining notes are on the crystal's structure and ground state.", "The crystal lies 84 meV per atom above another structure of this formula, a measured one (COD 9006671) in space group Fm-3m."]}, "run_times": {"this_property": ["r²SCAN relaxation in a fixed cell, 5 runs (6 atoms, 432 k-points): from 9 s (1 step) to 18 s (4 steps) on 4 vCPUs (AMD EPYC), summing to 63 s.", "r²SCAN single point with band energies, 3 runs (6 atoms, 338 k-points, bands at 156 k-points): 15 to 16 s each on 4 vCPUs (AMD EPYC), summing to 46 s.", "Together these used 7.3 vCPU-minutes."]}}